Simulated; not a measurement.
{"formula": "YHf4S8", "space_group": "R-3m", "property": "optical response and colour of a metal", "method": {"name": "r²SCAN", "program": "dft", "known_error": "In our tests on 21 metals, its reflectance near 633 nm missed the measured one by 4 percentage points in the median, but by 19 to 28 in copper, TiN and AuAl₂, and in an earlier test by 38 in VN."}, "notes": ["The spectrum is that of independent particles, without local fields or spin–orbit coupling. The free electrons' damping isn't calculated, but taken as 0.1 eV. The transitions between bands are smeared by 0.1 eV, and their lifetimes, which would smooth peaks and dips, are left out.", "A reflectance is a flat surface's at normal incidence, and the colour is that of its mirror reflection in daylight. They and ε are means over polarisations. The film is free-standing and has that mean ε, and the sunlight is AM1.5G. The sphere is far smaller than the wavelength, and a value for a range is a mean over photon energy. The dip is the lowest clear local minimum from 390 to 750 nm, and its place is only rough.", "The lowest plasmon is taken as the first energy at which ε₁ rises through zero with an ε₂ under 2, or under 5 if that zero is sharp. The strongest peak of energy loss can lie far higher."], "values": {"unscreened_plasma_energy_of_free_electrons_eV": 3.65, "least_unscreened_plasma_energy_over_polarisations_eV": 2.12, "polarisation_of_plasmon_and_onset": "across c", "lowest_plasmon_eV": 1.68, "interband_onset_eV": null, "width_of_clear_window_above_plasmon_eV": 0.42, "reflectance_percent": {"450 nm": 28, "550 nm": 21, "633 nm": 14, "650 nm": 12}, "permittivity_at_633_nm": {"ε1": 5.1, "ε2": 1.2}, "dip_in_reflectance": {"wavelength_nm": 690, "reflectance_percent": 10}, "interband_ε2": {"0.5 eV": 9.4, "0.75 eV": 7.7, "1 eV": 2.6, "1.25 eV": 0.85, "1.5 eV": 0.59, "2 eV": 1.2, "3 eV": 11, "5 eV": 3.9}, "colour_CIELAB": {"L*": 51, "a*": -1, "b*": -14, "C*": 14}, "sunlight_absorbed_by_an_opaque_piece_percent": 61, "daylight_through_a_10_nm_film_percent": 72, "width_of_hyperbolic_range_eV": 0.64, "absorption_of_a_small_sphere_in_water_um2_per_um3": {"400 to 700 nm": 6.9, "700 to 1350 nm": 20}, "mean_interband_ε2_from_800_to_2500_nm": 3.8}, "structure": {"cell": {"a": 7.211, "c": 19.144}, "sites": [["Y", "3a", 0, 0, 0], ["Hf", "3b", 0, 0, 0.5], ["Hf", "9d", 0.5, 0, 0.5], ["S", "6c", 0, 0, 0.2424], ["S", "18h", 0.164, 0.836, 0.5789]], "relaxed_in": "r²SCAN", "starting_structure": "a guess, made by putting other elements into another crystal's structure, and relaxing or resizing it with learned potentials"}, "ground_state": {"method": "r²SCAN", "program": "dft", "energy_above_hull_meV_per_atom": 0, "magnetic_order": "none"}, "notes_on_the_results": {"notes": ["The free electrons' plasma energy is 3.65 eV (4.2 across c and 2.1 along c). The plasmon is given for light polarised across c, where the crystal conducts best. With the transitions between bands, the lowest plasmon lies at 1.68 eV, where that polarisation's ε₁ rises through zero and ε₂, with the free electrons' part, is 0.84. By axis, the lowest plasmons are: 1.68 eV across c and none under 8 eV (a zero at 0.84 eV is too damped) along c.", "Up to 8 eV, the mean ε₂ of the transitions between bands has local peaks of 3.3 at 2.3 eV, 11 at 3.0 eV and 9.5 at 6.6 eV. For light polarised across c, the ε₂ of the transitions between bands is already over 1 at 0.3 eV, the lowest energy that is looked at, so no onset is given. But it falls under 1 higher up. Counting only energies below 5 eV, it stays there longest from 1.27 eV, and that stretch ends at 2.10 eV. It stays under 1 from the plasmon up to 2.10 eV, which is a clear window of 0.42 eV.", "At 633 nm, by axis, ε is 2.8 + 0.93i across c and 9.8 + 1.7i along c. Depending on the polarisation, it reflects 8% across c and 27% along c, a contrast of 19 points.", "Between 0.5 and 5 eV, a small sphere of it in water absorbs with its most prominent peak at 1.46 eV, where its cross-section for each volume is 89 μm² per μm³ and ε is −3.3 + 1.1i for the polarisation that absorbs most. The sphere's plasmon needs ε₁ near −3.5 and a small ε₂.", "From 0.97 eV to 1.61 eV the crystal is hyperbolic: ε₁ is negative for one polarisation and positive for another, and in both larger in size than ε₂. The loss matters least at 1.24 eV, where ε is −8.1 + 2.0i across c and 4.4 + 0.70i along c. Its lower end is set by the positive ε₁, and just beyond it ε is 1.6 + 1.7i along c. Its upper end is set by the negative ε₁, and just beyond it ε is −0.83 + 0.85i across c."]}, "run_times": {"this_property": ["r²SCAN single point with independent-particle optics (13 atoms, 6×6×6 k-mesh, 190 bands, k·p interpolation between the k-points): 2.2 min on 4 vCPUs (AMD EPYC)."]}}